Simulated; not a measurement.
{"formula": "Ag2Nb3TeS6", "space_group": "Amm2", "property": "relaxed structure and formation energy", "method": {"name": "r²SCAN", "program": "dft", "known_error": "On compounds other than oxides and halides in our tests, it missed measured formation enthalpies by 0.06 eV per atom and volumes by 1.6% on average. Its competing phases and elements may have used one too. Put on one zero, their energies agreed within 0.13 meV per atom in nine of ten, but about one magnetic run in fifty ended in another state."}, "notes": ["The values with spin–orbit coupling rest on a further run, with no atom moved. All the others leave it out.", "The hull is built from a list of measured and predicted phases of these elements, in the same method. Most of those were relaxed by a learned potential and then loosely by DFT, which in a few left the potential's cell as it was.", "In our tests the cohesive energies of 22 transition metals missed by 0.4 eV per atom on average, and a compound carries its elements' errors in proportion.", "The states at the Fermi level are averaged over about 0.1 eV.", "A label such as Nb1 counts that element's sites, in the structure's order.", "The formation energy is relative to fcc Ag, bcc Nb, trigonal Te and orthorhombic S₈.", "Our list of phases has no other structure of this formula, so none was compared."], "values": {"formation_energy_eV_per_atom": -0.97, "energy_above_hull_meV_per_atom": 0, "cohesive_energy_eV_per_atom": 4.72, "band_gap_eV": 0.0, "states_at_fermi_level_per_eV_per_atom": 0.33, "unenhanced_sommerfeld_coefficient_mJ_per_K2_per_mol_of_atoms": 0.77, "density_g_per_cm3": 5.7, "volume_Å3_per_atom": 19.76, "magnetic_order": "none", "formation_energy_with_spin_orbit_eV_per_atom": -0.969, "band_gap_with_spin_orbit_eV": 0.0, "states_at_fermi_level_with_spin_orbit_per_eV_per_atom": 0.33, "dimensions_of_bonding": 3, "is_polar": true, "nearest_neighbours_Å": {"Nb–S": 2.46, "Ag–S": 2.56, "Te–S": 2.62}, "neighbours": {"Ag": "2 S at 2.56 Å (163° apart), 3 Te (1 at 3.03, 1 at 3.27 and 1 at 3.72 Å) and 3 Ag (2 at 3.26 and 1 at 3.48 Å) [AgS₂Te₃ trigonal bipyramid]", "Nb1": "6 S (2 at 2.46 and 4 at 2.48 Å) and 6 Nb (4 at 3.30 and 2 at 3.39 Å) [NbS₆ trigonal prism]", "Nb2": "6 S (4 at 2.47 and 2 at 2.48 Å) and 6 Nb at 3.30 to 3.39 Å [NbS₆ trigonal prism]", "Te": "2 S at 2.62 Å (179° apart) and 6 Ag (2 at 3.03, 2 at 3.27 and 2 at 3.72 Å)", "S1": "3 Nb (1 at 2.46 and 2 at 2.47 Å) and 1 Te at 2.62 Å", "S2": "3 Nb (1 at 2.47 and 2 at 2.48 Å) and 1 Ag at 2.56 Å"}, "lowest_mixture_of_other_formulas": [{"formula": "AgNb3S6", "space_group": "P6_3/mcm", "share_of_atoms": 0.833, "formation_energy_eV_per_atom": -1.116, "structure_is_by_analogy": true}, {"formula": "Ag2Te", "space_group": "P2_1/c", "share_of_atoms": 0.125, "formation_energy_eV_per_atom": -0.103, "structure_is_from": "our own calculations"}, {"formula": "Te", "share_of_atoms": 0.042}], "energy_above_that_mixture_meV_per_atom": -27}, "structure": {"cell": {"a": 8.236, "b": 9.975, "c": 5.774}, "sites": [["Ag", "4d", 0, 0.1742, 0], ["Nb", "2b", 0.5, 0, 0.097], ["Nb", "4e", 0.5, 0.1693, 0.6057], ["Te", "2a", 0, 0, 0.4296], ["S", "4c", 0.3177, 0, 0.4343], ["S", "8f", 0.3079, 0.1669, 0.937]], "relaxed_in": "r²SCAN", "before_relaxation": {"source": "a calculated one from the Materials Project", "space_group": "Amm2", "cell": {"a": 8.302, "b": 10.033, "c": 5.781}, "sites": [["Ag", "4d", 0, 0.1579, 0], ["Nb", "2b", 0.5, 0, 0.1373], ["Nb", "4e", 0.5, 0.1694, 0.6444], ["Te", "2a", 0, 0, 0.4737], ["S", "4c", 0.3168, 0, 0.475], ["S", "8f", 0.3082, 0.1665, 0.9758]]}}, "notes_on_the_results": {"notes": ["DFT reaches this structure both by itself and after a learned potential has taken the relaxation's first steps. No distortion of lower symmetry was looked for, except any that an order of spins or orbitals brings, so the crystal may be unstable against one.", "Through its 6 S, each Nb shares edges with 6 Nb. That count leaves out Ag and Te.", "No lower state came from starting with parallel spins.", "Its Fermi level lies about 0.4 eV below a gap of about 0.7 eV, with 1 hole between them for every 12 atoms."]}, "run_times": {"relaxation_and_ground_state": ["The learned potential PET-MAD, first guess at the structure, which DFT may not use (12 atoms): 9 s on 4 vCPUs (AMD EPYC).", "r²SCAN single point, 6 runs (12 atoms): from 16 s (144 k-points, light settings) to 41 s (144 k-points, spin-polarised, light settings) on 4 vCPUs (AMD EPYC), summing to 3.1 min.", "r²SCAN relaxation (12 atoms, 180 k-points, 7 steps): 25 s on 16 vCPUs (AMD EPYC).", "r²SCAN relaxation (12 atoms, 72 k-points, 6 steps): 21 s on 4 vCPUs (AMD EPYC).", "r²SCAN single point with band energies (12 atoms, 192 k-points, bands at 188 k-points): 23 s on 16 vCPUs (AMD EPYC).", "r²SCAN single point with density of states (12 atoms, 90 k-points, 720-point k-mesh for the density of states): 14 s on 16 vCPUs (AMD EPYC).", "r²SCAN+SOC single point with density of states (12 atoms, 90 k-points, 720-point k-mesh for the density of states): 51 s on 16 vCPUs (AMD EPYC).", "Together these used 45 vCPU-minutes."]}}